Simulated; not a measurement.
{"formula": "CmVO4", "space_group": "I4_1/amd", "property": "relaxed structure and formation energy", "method": {"name": "r²SCAN", "program": "dft", "known_error": "On compounds of Pa to Cm in our tests, with or without rVV10, it missed over 50 measured formation enthalpies by 0.07 to 0.08 eV per atom and 147 volumes by 2.2% on average."}, "notes": ["DFT took every step of the relaxation. No distortion of lower symmetry was looked for, except any that an order of spins or orbitals brings, so the crystal may be unstable against one.", "The values with spin–orbit coupling rest on a further run, with no atom moved and the spins started along c. All the others leave it out. With Pa to Cm we haven't tested the coupling's effect on the formation energy against measurement, and it can differ much between functionals and between programs.", "The hull is built from a list of measured and predicted phases of these elements, in the same method. Most of those were relaxed by a learned potential and then loosely by DFT, which in a few left the potential's cell as it was.", "In our tests the cohesive energies of 22 transition metals missed by 0.4 eV per atom on average, and a compound carries its elements' errors in proportion.", "In our tests the cohesive energies of Th to Cm missed by up to 1 eV per atom.", "The density takes Cm's mass number as 247.", "Nearly all the compounds of Cm from which the hull is built are copies of like elements' compounds, so a missing competing phase is likelier than usual.", "Curium has no stable isotope, so this crystal is radioactive.", "The gap in r²SCAN is typically 20 to 30% too narrow, by our tests.", "With spin–orbit coupling a gap in r²SCAN is usually too narrow, so it needn't be nearer the real one than the gap without.", "r²SCAN can choose the wrong magnetic order, or give one to a crystal that really has none."], "structure": {"origin_choice": 2, "cell": {"a": 7.302, "c": 6.415}, "sites": [["Cm", "4a", 0, 0.75, 0.125], ["V", "4b", 0, 0.25, 0.375], ["O", "16h", 0, 0.0689, 0.2059]], "relaxed_in": "r²SCAN", "before_relaxation": {"source": "a guess, made by putting other elements into another crystal's structure, with its cell estimated from like compounds, by learned potentials and a fit to DFT's volumes", "space_group": "I4_1/amd", "origin_choice": 2, "cell": {"a": 7.32, "c": 6.466}, "sites": [["Cm", "4a", 0, 0.75, 0.125], ["V", "4b", 0, 0.25, 0.375], ["O", "16h", 0, 0.0695, 0.2048]]}}, "values": {"formation_energy_eV_per_atom": -3.172, "energy_above_hull_meV_per_atom": 0, "cohesive_energy_eV_per_atom": 6.47, "band_gap_eV": 2.69, "gap_is_direct": true, "least_direct_gap_eV": 2.69, "density_g_per_cm3": 7.03, "volume_Å3_per_atom": 14.25, "magnetic_order": "antiferromagnetic", "kind_of_order_is_decided_in_this_method": true, "net_moment_μB_per_formula_unit": 0.0, "formation_energy_with_spin_orbit_eV_per_atom": -3.159, "band_gap_with_spin_orbit_eV": 1.97, "dimensions_of_bonding": 3, "is_polar": false, "nearest_neighbours_Å": {"V–O": 1.71, "Cm–O": 2.39}, "neighbours": {"Cm": "8 O (4 at 2.39 and 4 at 2.50 Å) [distorted CmO₈ triangular dodecahedron]", "V": "4 O at 1.71 Å [VO₄ tetrahedron, angles 101 to 114°]", "O": "1 V at 1.71 Å and 2 Cm at 2.39 and 2.50 Å"}, "shortest_distances_of_other_pairs_Å": {"Cm–V": 3.21, "Cm–Cm": 3.99, "V–V": 3.99}, "lowest_mixture_of_other_formulas": [{"formula": "Cm5V2O12", "space_group": "C2/m", "share_of_atoms": 0.528, "formation_energy_eV_per_atom": -3.283, "structure_is_by_analogy": true}, {"formula": "V2O5", "space_group": "P4/n", "share_of_atoms": 0.389, "formation_energy_eV_per_atom": -2.478, "structure_is_from": "our own calculations"}, {"formula": "CmO2", "space_group": "Fm-3m", "share_of_atoms": 0.083, "formation_energy_eV_per_atom": -3.026}], "energy_above_that_mixture_meV_per_atom": -223}, "notes_on_the_results": {"notes": ["Through its 8 O, Cm shares edges with 4 Cm and 2 V, and corners with 4 V. Through its 4 O, V shares edges with 2 Cm, and corners with 4 Cm.", "The formation energy is relative to antiferromagnetic distorted double hcp Cm, bcc V and O₂ molecules.", "The V₂O₅ in the mixture lies 12 meV per atom below a measured form, which is in space group Pmmn (COD 2020756).", "Another structure of this formula, one built by analogy with a form of NdTaO₄, in space group I4_1/a, lies 15 meV per atom above the crystal.", "The relaxed crystal is itself among the listed phases, one built by analogy with a form of CeVO₄.", "The band gap is direct, at Γ."]}, "run_times": {"relaxation_and_ground_state": ["r²SCAN single point, 6 runs (spin-polarised): from 13 s (12 atoms, 4×4×4 k-mesh, light settings) to 69 s (12 atoms, 6×6×6 k-mesh) on 4 vCPUs, summing to 3.3 min.", "r²SCAN single point, 3 runs (24 atoms, 32 k-points, spin-polarised, light settings): 7 to 15 s each on 16 vCPUs, summing to 36 s.", "r²SCAN relaxation (12 atoms, 4×4×4 k-mesh, spin-polarised, 8 steps): 82 s on 4 vCPUs (Intel Xeon).", "r²SCAN single point with band energies (12 atoms, 6×6×6 k-mesh, bands at 60 k-points, spin-polarised): 22 s on 16 vCPUs (Intel Xeon).", "r²SCAN single point with band energies, 2 runs (12 atoms, spin-polarised): 27 s (32 k-points, bands at 7 k-points) and 59 s (6×6×6 k-mesh, bands at 3 k-points) on 4 vCPUs (Intel Xeon).", "r²SCAN+SOC single point with band energies (12 atoms, 32 k-points, bands at 7 k-points): 1.9 min on 4 vCPUs (Intel Xeon).", "r²SCAN+SOC single point with band energies (12 atoms, 32 k-points, with a search for the band edges over many further k-points): 1.8 min on 16 vCPUs (Intel Xeon).", "Together these used 76 vCPU-minutes."]}}